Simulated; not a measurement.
{"title": "A matched pair for the selective deposition of Ru: Ru(acac)₃, with no inhibitor, on Ru(0001) and on ZrO₂", "precursor": "Ru(acac)₃ [tris(acetylacetonato)ruthenium]", "co-reactant": "H₂ [hydrogen]", "series": ["Selective deposition: each precursor, with no inhibitor, on two surfaces. The first is bare Ru(0001), and the second is hydroxylated monoclinic ZrO₂(-111), with 4.5 bridging OH per nm²", "Selective deposition: Ru(acac)₃ [tris(acetylacetonato)ruthenium], with no inhibitor, on two surfaces. The first is bare Ru(0001), and the second is each member in turn"], "method": "Plane-wave PAW DFT, on periodic slabs. Learned potentials quenched any glass and proposed the poses and paths, and r²SCAN+rVV10 refined the lowest, so it gives the structures, bond lengths and charges. The other functionals' energies are single points on those structures, with hybrids only where the slab has a gap. A lower pose or path may exist, and only a few sorts of first reaction were searched.", "known_errors": "Such calculations failed our test of whether they predict a measured selectivity. A kinetic rule, which we fixed beforehand, turned their energies into a call of growth on one surface, on the other, or with no selectivity. It was right for 22 of 50 published cases (44%), where always saying “no selectivity” is right for 25. Of the 25 selective cases it got 6 and had 3 backwards, and it called 9 of the other 25 selective. Where all the functionals agreed it was right for 19 of 38. On 24 further cases it got 11, as does that same guess. This tests the slabs, the energies and that rule together, and says nothing of any one energy's accuracy. The simpler comparisons of rates that are given here weren't tested themselves, and neither they nor the methods' agreement should be read as a forecast of whether or where a film grows. Each surface is one small, ideal patch, which is taken to stay as it is. A rate is that of the most reactive site that was found, however scarce, so a face with few such sites can seem as reactive as one with many. Steps, grain boundaries, dirt, later reactions, the precursor's decomposition in the gas and the growth of nuclei are left out, so a ratio of first steps' rates isn't a film's selectivity. This method's transition states missed our check against measurements: r²SCAN+rVV10 put 18 of 19, mostly of small molecules on silicon and metals, lower against the gas than experiments do, and was off by 0.38 eV on average (76% of their mean size, or 3.7 decades in a rate at 250 °C), and rev-vdW-DF2 by 0.30 eV (59%). A second check judged r²SCAN+rVV10's mean errors by pass marks that we fixed beforehand. Its measurements are mostly of small molecules, and its desorptions mostly of weakly bound ones, near 200 K. The 55 free-energy barriers to desorption from metals were 22% off, mostly too high, which passes, but is no better than guessing one value for all (rev-vdW-DF2 was 30% off, mostly too low, and misses). Without Au and Ag r²SCAN+rVV10's error is 32%, which would miss. The 31 on bare oxides and graphite were 18% off, which passes (rev-vdW-DF2 was 29% off, and misses). The 20 prefactors of desorption were 1.5 decades off, mostly too high, which only just passes, but is no better than guessing one value for all. The 16 free-energy barriers to a first reaction on metals were 26% off, mostly too low, which misses (rev-vdW-DF2 was 26% off, mostly too low, and misses). The 14 free-energy barriers to a layer's decomposition on metals were 51% off, mostly too high, which misses, and is no better than guessing one value for all (rev-vdW-DF2 was 50% off, and misses). The worst was four times too high, in a perfect layer that left its fragments no free site, and 3 more layers gave no value. The 10 chances that a precursor reacts at a collision were 4.2 decades off, too high in 8, which misses, and is no better than guessing one value for all (rev-vdW-DF2 was 4.0 decades off, too high in 8, and misses). About half of those references are our estimates from the dose that saturates a face, whereas the calculation is for its best site. The 12 chances that H₂ or CH₄ reacts at a collision with a metal were 1.6 decades off, too high in 12, which passes (rev-vdW-DF2 was 1.0 decades off, too high in 10, and passes). The 43 full layers' densities were 27% off, which misses. On metals the outcome was right for 42 of 43 molecules that react on heating, and 18 of 27 that leave whole, which misses. Another 5 of its slowest cases hadn't ended. No rate was checked for a precursor of Mo, Ru or Hf, on a native oxide, or for any precursor on a layer.", "definitions": "Energies are electronic ones, in eV, with no zero-point term. A binding energy, a top and a reaction energy count from the surface and the molecule apart, and are negative where they lie lower. A reaction's top is its highest saddle, or what stands in for one, and its products may lie higher still. Its barrier is that top above the whole molecule's bound state, as it's given. No barrier was searched between that state and the gas or a path's start, so the desorption barrier is taken as the binding's size. A reaction's values are those of the site where its path was followed, and its product may lie lower at another. A table of the fastest reaction's rates takes each method's own fastest at each temperature. A star marks what is bound to the surface, and ·H a molecule or ligand that has taken up a hydrogen.", "rates": {"about": "Rates are by transition-state theory, from each named method's energies on r²SCAN+rVV10's structures, with a value for each temperature. The spread is the range of the methods' logarithms. rev-vdW-DF2 and optB88-vdW are close kin, so their agreement shows little. Gases are ideal, with their translation, rigid rotation, symmetry number and spin. Calculated vibrations are r²SCAN+rVV10's harmonic ones, of the whole molecule and of the surface's light atoms that it engages. A small imaginary one counts as real, and any under 50 cm⁻¹ is raised to that. Estimated vibrations come from a rule of ours, which turns a gas's rigid motions into soft vibrations and is fitted to calculated ones, so their prefactors are only typical ones. On 919 calculated states, most of them outside that fit, it misses the free energy's thermal part by 12% on average (about 13-fold in a rate at 280 °C), and by far more with bulky ligands, so it's shifted to match a like calculated state where there is one. Every site is taken to cover 0.2 nm², to match the calculated one, to ignore its neighbours and to trap each molecule that strikes it while it's empty. Desorption follows from that by detailed balance. “At once” marks a constant over kT/h, about 10¹³ s⁻¹, where this theory fails and no spread is given. A reaction's rate is how fast an unreacted site is converted for good, if that were its only reaction. A product can fall back until its by-product leaves, or until a further step uses it up, which is assumed to take a second. Only the time that a site spends unreacted is counted, so a rate can exceed that step's. An H atom that splits off an arriving molecule on a metal is assumed not to return. The rate includes the wait for a molecule, so it can't exceed the collisions, and methods that all reach that limit may still differ on the barrier. Tunnelling, other conformers and a weakly bound molecule's free gliding are left out, so the spread isn't the whole error. These are single steps on an ideal face, and not rates of growth.", "celsius": [150, 250, 350], "pressures_Pa": {"precursor": 10, "co-reactant": 100}}, "surfaces": {"Ru(0001)": {"is": "bare Ru(0001)", "work_function_eV": {"r²SCAN+rVV10": 5.14}}, "ZrO₂": {"is": "hydroxylated monoclinic ZrO₂(-111), with 4.5 bridging OH per nm²", "note": "Every OH bridges two Zr, whereas half of those on the like face of HfO₂ are terminal, so the two differ in their sites as well as their cation.", "slab's_band_edges_from_the_vacuum_eV": {"r²SCAN+rVV10": {"highest_filled": -6.52, "lowest_empty": -2.09}, "HSE06-D3(BJ)": {"highest_filled": -7.22, "lowest_empty": -1.67}}}}, "precursor_on_the_clean_surfaces": {"Ru(0001)": {"cell": "1.57 nm², 100 atoms before the gas, 3×3 k-points and 540 eV", "doubts": ["Some of these results are doubtful; see the notes after them."], "whole_molecule": {"held_by": "3 bonds between its Ru and the face's Ru, 5 bonds between its O and the face's Ru and 4 bonds between its C and the face's Ru", "shortest_distances_Å": {"its Ru to the face's Ru": 2.56, "its O to the face's Ru": 2.08, "its C to the face's Ru": 2.2}, "its_most_stretched_bond": "Ru–O, by 118%", "bader_charge_of_the_bound_molecule_e": -1.38, "binding_energy_eV": {"r²SCAN+rVV10": -4.89, "rev-vdW-DF2": -4.02, "optB88-vdW": -3.92, "spread": "0.97 eV (20%)"}, "vibrations": "calculated", "desorption": {"log10_prefactor_per_second_at_250_C": 22.9, "log10_rate_constant_per_second": {"r²SCAN+rVV10": [-36.3, -24.9, -17.3], "rev-vdW-DF2": [-26.0, -16.6, -10.3], "optB88-vdW": [-24.7, -15.5, -9.4], "spread": [11.6, 9.4, 7.9]}}}, "fastest_reaction_by_r²SCAN+rVV10_at_250_C": {"equation": "Ru(acac)₃ → C₁₅H₂₀O₆Ru* + H*, by C–H scission", "doubts": ["Some of these results are doubtful; see the notes after them."], "sort": "scission of one of its C–H bonds", "lengths_at_its_top_Å": {"C–H, parting": 1.4}, "bader_charge_of_the_gas's_atoms_at_its_end_e": -1.54, "vibrations": "calculated", "log10_prefactor_per_second_at_250_C": 12.4, "notes_on_the_results": {"doubts": ["By r²SCAN+rVV10 at 250 °C its H could return within a second, so its rate holds only if that H is carried off.", "Its reaction energy is that of a lower form of the product, to which no way was calculated."]}}, "other_reactions": [{"equation": "Ru(acac)₃ → Ru(acac)₂* + acac*", "doubts": ["Some of these results are doubtful; see the notes after them."], "notes_on_the_results": {"doubts": ["At 250 °C its product mostly falls back.", "Its saddle is that of one stage of the reaction, and wasn't joined to the reactants and the product, so a higher one may lie on the way.", "On its path the molecule comes near its periodic image, so the values include that contact."]}}], "notes_on_the_results": {"doubts": ["The bound molecule comes within 2.9 Å of its periodic image, so its energy includes that contact.", "The bound molecule has a bond far longer than in the gas (Ru–O, by 118%), so it's only loosely called whole. Its binding, and the barriers that count from it, are those of a molecule that has already opened or partly come apart."]}}, "ZrO₂": {"cell": "1.33 nm², 126 atoms before the gas, 1×1 k-points and 540 eV", "doubts": ["Some of these results are doubtful; see the notes after them."], "whole_molecule": {"held_by": "1 hydrogen bond between its O and the face's H", "shortest_distances_Å": {"its O to the face's H": 1.96}, "bader_charge_of_the_bound_molecule_e": -0.03, "binding_energy_eV": {"r²SCAN+rVV10": -1.35, "rev-vdW-DF2": -1.08, "optB88-vdW": -1.48, "HSE06-D3(BJ)": -1.64, "spread": "0.56 eV (41%)"}, "vibrations": "calculated", "desorption": {"log10_prefactor_per_second_at_250_C": 20.6, "log10_rate_constant_per_second": {"r²SCAN+rVV10": [5.7, 8.6, 10.5], "rev-vdW-DF2": [8.9, 11.1, 12.7], "optB88-vdW": [4.2, 7.3, 9.4], "HSE06-D3(BJ)": [2.2, 5.7, 8.1], "spread": [6.7, 5.4, 4.6]}}}, "fastest_reaction_by_r²SCAN+rVV10_at_250_C": {"equation": "O–H* + Ru(acac)₃ → O–Ru(acac)₂* + Hacac", "doubts": ["Its rate, and any one energy for its whole equation, let the by-product leave as the product takes its settled form, which has more bonds to the face. No barrier to that was searched for, so the rate is an upper limit.", "Some of these results are doubtful; see the notes after them."], "sort": "exchange of its acac with the face's O–H", "lengths_at_its_top_Å": {"O–H, parting": 0.97, "H–O, forming": 1.63, "Ru–O, forming": 2.67}, "reaction_energy_with_the_by_product_in_the_gas_eV": {"r²SCAN+rVV10": -0.94, "rev-vdW-DF2": -0.73, "optB88-vdW": -0.95, "HSE06-D3(BJ)": -1.29, "spread": "0.56 eV (60%)"}, "vibrations": "calculated", "log10_prefactor_per_second_at_250_C": 12.4, "notes_on_the_results": {"doubts": ["On its path the molecule comes near its periodic image, so the values include that contact."]}}, "other_reactions": [{"equation": "Ru(acac)₃ → RuC₁₅H₂₁O₆*, with new covalent bonds", "doubts": ["Some of these results are doubtful; see the notes after them."], "notes_on_the_results": {"doubts": ["At 250 °C its product mostly falls back.", "On its path the molecule comes near its periodic image, so the values include that contact."]}}, {"equation": "Ru(acac)₃ → Ru(acac)₂* + acac*"}], "notes_on_the_results": {"doubts": ["The lowest pose, at -2.28 eV in r²SCAN+rVV10, has one of the molecule's own bonds open. It isn't taken as the bound molecule, as a reaction's path opens such a bond on its way. That can be easy, and a molecule that settles in that pose is held more firmly, and may face higher barriers, than is given."]}}}, "co_reactant_on_the_clean_surface": {"Ru(0001)": {"cell": "1.01 nm², 64 atoms before the gas, 3×3 k-points and 510 eV", "doubts": ["Some of these results are doubtful; see the notes after them."], "whole_molecule": {"held_by": "2 bonds between its H and the face's Ru", "shortest_distances_Å": {"its H to the face's Ru": 1.7}, "its_most_stretched_bond": "H–H, by 28%", "bader_charge_of_the_bound_molecule_e": -0.07, "binding_energy_eV": {"r²SCAN+rVV10": -0.68, "rev-vdW-DF2": -0.51, "optB88-vdW": -0.43, "spread": "0.25 eV (37%)"}, "vibrations": "calculated", "desorption": {"log10_prefactor_per_second_at_250_C": 14.7, "log10_rate_constant_per_second": {"r²SCAN+rVV10": [7.1, 8.5, 9.5], "rev-vdW-DF2": [9.1, 10.2, 10.9], "optB88-vdW": [10.1, 11.0, 11.6], "spread": [3.0, 2.5, 2.1]}}}, "fastest_reaction_by_r²SCAN+rVV10_at_250_C": {"equation": "H₂ → H* + H*", "doubts": ["Some of these results are doubtful; see the notes after them."], "sort": "scission of its H–H bond", "lengths_at_its_top_Å": {"H–H, parting": 1.17}, "bader_charge_of_the_gas's_atoms_at_its_end_e": -0.56, "barrier_eV": {"r²SCAN+rVV10": 0.02, "rev-vdW-DF2": 0.03, "optB88-vdW": 0.04, "spread": "0.02 eV"}, "top_eV": {"r²SCAN+rVV10": -0.66, "rev-vdW-DF2": -0.48, "optB88-vdW": -0.38, "spread": "0.28 eV (42%)"}, "reaction_energy_eV": {"r²SCAN+rVV10": -1.38, "rev-vdW-DF2": -1.17, "optB88-vdW": -1.04, "spread": "0.34 eV (25%)"}, "vibrations": "calculated", "notes_on_the_results": {"doubts": ["By r²SCAN+rVV10 at 250 °C its H could return within a second, so its rate holds only if that H is carried off."]}}, "log10_rate_of_the_fastest_reaction_per_site_per_second": {"r²SCAN+rVV10": [6.3, 6.2, 6.2], "rev-vdW-DF2": [6.3, 6.2, 6.2], "optB88-vdW": [6.3, 6.2, 6.2], "spread": [0.0, 0.0, 0.0]}, "notes_on_the_results": {"doubts": ["The bound molecule has a bond far longer than in the gas (H–H, by 28%), so it's only loosely called whole."]}}}, "co_reactant_on_what_the_precursor_leaves_at_250_C": {"ZrO₂": {"the_fragment": "It's the product of O–H* + Ru(acac)₃ → O–Ru(acac)₂* + Hacac. The fragment is taken as given. By r²SCAN+rVV10 at 250 °C and 10 Pa it forms at 10^0.0 s⁻¹ for each site. That first reaction has doubts of its own. An atom that is called the face's may be the fragment's.", "cell": "1.33 nm², 154 atoms before the gas, 1×1 k-points and 540 eV", "whole_molecule": {"held_by": "no bond or hydrogen bond, going by distances", "shortest_distances_Å": {"its H to the face's Zr": 2.74}, "bader_charge_of_the_bound_molecule_e": 0.0, "binding_energy_eV": {"r²SCAN+rVV10": -0.2, "rev-vdW-DF2": -0.16, "optB88-vdW": -0.2, "HSE06-D3(BJ)": -0.21, "spread": "0.05 eV (25%)"}, "vibrations": "calculated", "desorption": {"log10_prefactor_per_second_at_250_C": 13.9, "log10_rate_constant_per_second": {"r²SCAN+rVV10": [12.7, 12.9, 13.1], "rev-vdW-DF2": ["at once", "at once", "at once"], "optB88-vdW": [12.7, 12.9, 13.1], "HSE06-D3(BJ)": [12.5, 12.8, 12.9]}}}, "fastest_reaction_by_r²SCAN+rVV10_at_250_C": {"equation": "Ru(acac)₂* + H₂ → RuH(acac)* + Hacac", "sort": "transfer of its hydrogen to the fragment's acac", "lengths_at_its_top_Å": {"H–H, parting": 1.13, "H–O, forming": 1.23, "Ru–H, forming": 1.62}, "barrier_eV": {"r²SCAN+rVV10": 1.07, "rev-vdW-DF2": 1.14, "optB88-vdW": 1.24, "HSE06-D3(BJ)": 1.03, "spread": "0.21 eV (20%)"}, "top_eV": {"r²SCAN+rVV10": 0.87, "rev-vdW-DF2": 0.97, "optB88-vdW": 1.04, "HSE06-D3(BJ)": 0.82, "spread": "0.22 eV (25%)"}, "reaction_energy_with_the_by_product_in_the_gas_eV": {"r²SCAN+rVV10": 1.18, "rev-vdW-DF2": 1.09, "optB88-vdW": 1.38, "HSE06-D3(BJ)": 1.0, "spread": "0.38 eV (32%)"}, "vibrations": "calculated", "log10_prefactor_per_second_at_250_C": 11.9}, "log10_rate_of_the_fastest_reaction_per_site_per_second": {"r²SCAN+rVV10": [-6.7, -4.6, -3.3], "rev-vdW-DF2": [-7.9, -5.6, -4.0], "optB88-vdW": [-8.8, -6.2, -4.6], "HSE06-D3(BJ)": [-6.0, -4.1, -2.8], "spread": [2.8, 2.1, 1.8]}}}, "comparison": {"about": "These are calculated steps on ideal slabs, and no forecast of whether or where a film grows, even where the methods agree. A rule that we built on such steps called 22 of 50 published cases of selective deposition rightly (44%), where always saying “no selectivity” gets 25. What follows comes from the same states as the rates above. The precursor's uptake is how often an empty site gains it for at least a second. Where the bound molecule stays that long, every collision is assumed to count, less any that a calculated saddle before that state turns back. Otherwise it's the collisions times the chance of its likeliest reaction that leaves its central atom there. It has a range where a product can fall back or carry that atom off, or where the whole molecule, if it ignored its neighbours, would fill most sites but leaves within a second, as the further step that uses that state up takes a second or no time. Where r²SCAN+rVV10 has a by-product leave within that second, its calculated exit is the further step, and gives no range.", "log10_of_the_precursor's_uptake_on_Ru(0001)_over_that_on_ZrO₂": {"r²SCAN+rVV10": ["0.6 to 3.0", "2.1 to 4.1", "3.2 to 4.7"], "rev-vdW-DF2": ["4.9 to 7.9", "5.8 to 8.0", "6.3 to 8.0"], "optB88-vdW": ["0.1 to 1.6", "1.2 to 2.9", "2.5 to 3.7"], "spread": [6.3, 5.1, 4.3]}, "at_250_C": "By r²SCAN+rVV10, on Ru(0001) the precursor binds by 4.9 eV and stays, and is assumed to be taken up at every collision, which is an upper limit, as any barrier on its way in is left out. On Ru(0001) its bound state already has a bond far longer than in the gas, and so is partly reacted. On ZrO₂ the precursor is taken up by reacting (O–H* + Ru(acac)₃ → O–Ru(acac)₂* + Hacac), at about 10^0 s⁻¹, or at about 10^2 s⁻¹ if the product of another path (Ru(acac)₃ → RuC₁₅H₂₁O₆*, with new covalent bonds), which can fall back, is used up at once. On ZrO₂ part of that reaction's way has no calculated top, so the rate may be too high. Its calculated uptake is at least tenfold faster on Ru(0001) by all 3 methods. It's over 1 s⁻¹ on both by r²SCAN+rVV10 and optB88-vdW."}}